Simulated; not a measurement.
{"formula": "TeO3", "space_group": "R-3c", "property": "point defect", "of": {"defect": "O vacancy"}, "method": {"name": "r²SCAN supercell at one k-point, searched from several starting structures in PBEsol, corrected for its size, and set against HSE06's band edges", "program": "VASP 6.6.1, with our DFT code for the band edges and the permittivity, and pydefect 0.10.1 for the correction", "known_error": "Seven anion vacancies' levels were 0.6 eV from measured ones on average; formation energies were 0.5 eV off for Schottky and Frenkel pairs, nearly all in halides, and a like calculation of neutral oxygen vacancies was 0.8 eV off."}, "notes": ["Charges from +2 to −2 were calculated, in a supercell of 64 atoms whose images lie 9.9 Å apart. There, at one mean-value k-point, away from Γ, VASP relaxed twelve defect structures with PBEsol, and then, with r²SCAN, the best at each charge that the defect held. A relaxation stops, often at its first step in the second functional, once it is predicted to gain under 4 meV more in the first or 8 meV in the second, and that gain is counted. One that runs out of steps may have up to 50 meV left. The size correction (after Kumagai and Oba) uses a static permittivity of 11.6 to 14.7 by axis.", "The remaining notes are on the crystal's structure and ground state.", "The gap in r²SCAN is typically 20 to 30% too narrow, by our tests."], "caution": "Some of these results are doubtful; see the notes after them.", "structure": {"cell": {"a": 4.945, "c": 13.079}, "sites": [["Te", "6b", 0, 0, 0], ["O", "18e", 0.3644, 0, 0.25]], "relaxed_in": "r²SCAN", "starting_structure": "a measured one from the Crystallography Open Database"}, "values": {"host_band_gap_eV": 2.93, "stable_charges": [2, 1, 0, -1], "transition_levels": [{"charges": "+2/+1", "above_valence_band_eV": 1.97, "below_conduction_band_eV": 0.97}, {"charges": "+1/0", "above_valence_band_eV": 2.04, "below_conduction_band_eV": 0.89}, {"charges": "0/-1", "above_valence_band_eV": 2.65, "below_conduction_band_eV": 0.28}], "formation_energy_with_fermi_level_at_valence_band_top_eV": {"+2": -1.91, "+1": 0.05, "0": 2.09, "-1": 4.74, "-2": 7.78}, "formation_energy_with_fermi_level_in_mid_gap_eV": 1.02, "growth_for_these_energies": {"chemical_potentials_from_elements_at_0_K_eV": {"O": -0.45}, "in_equilibrium_with": ["solid Te₂O₅ from the Materials Project"]}, "unpaired_electrons": {"+2": 0, "+1": 1, "0": 0, "-1": 1}, "capture_of_a_carrier": {"charge_before": 1, "captures": "hole", "zero_phonon_line_eV": 1.96, "relaxation_energy_eV": 0.98, "mean_phonon_energy_meV": 54, "huang_rhys_factor": 18.1, "classical_barrier_to_nonradiative_capture_eV": 0.25, "emission_peak_if_radiative_eV": 0.99, "emission_width_at_300_K_eV": 0.61}}, "ground_state": {"method": "r²SCAN", "program": "our DFT code", "energy_above_hull_meV_per_atom": 0, "magnetic_order": "none"}, "notes_on_the_results": {"notes": ["Aligned by the mean electrostatic potential, HSE06's valence-band top lies 0.90 eV below r²SCAN's, and its conduction-band bottom 0.14 eV above r²SCAN's, whose gap is 1.90 eV with the supercell's settings. These values leave out spin–orbit coupling, which hardly changes the ground state's gap. Unless it is said below, a deep level stays put while those edges move, so its depth changes by that edge's shift.", "At a charge of +2, its 2 nearest Te (at first 1.92 Å away) move about 0.25 Å outwards. At a charge of +1, with one unpaired electron and 77% of the atoms' spin on one Te and four O, its 2 nearest Te (at first 1.92 Å away) move by up to 0.3 Å outwards. At a charge of 0, its 2 nearest Te (at first 1.92 Å away) move about 0.05 Å inwards. At a charge of −1, with one unpaired electron and 62% of the atoms' spin on two Te and four O, its 2 nearest Te (at first 1.92 Å away) move about 0.1 Å inwards.", "By these energies the crystal can't form from O₂ at 1000 K and 1 bar (−1.10 eV for O), so the growth that needs the least of that gas is taken, whether or not it is the best.", "At a charge of +1 the defect can capture a hole from the valence-band top, which frees 1.96 eV. The atoms then move, by 3.2 amu^½ Å in mass-weighted distance, and give 0.98 eV to phonons, so the emission peaks at 0.99 eV. Of that relaxation, 0.28 eV is the correction for the cell's size, mostly for the ions' polarisation beyond it. The motion and its forces are only those within the cell. By the forces that set off that motion, the phonons' mean energy is 54 meV, and so the Huang–Rhys factor is 18. That makes the band 0.54 eV wide at half its height in the cold, and 0.61 eV at 300 K. The two states' parabolas cross 0.25 eV up, which is the classical barrier to capture without light. Any error in HSE06's gap passes into these energies. Stiff modes rule the phonons' mean energy, so the Huang–Rhys factor is a lower bound. The hole is taken from its band's edge, though by this method it first traps itself in this crystal, by 0.48 eV, which would lower the zero-phonon line by as much. In our tests in GaN, this method's emission peaks were 0.15 to 0.9 eV too low.", "With the Fermi level less than 0.95 eV above the valence-band top its energy is below zero, so it would form until it had pushed the Fermi level back.", "The charge +1 is stable by only 0.04 eV, which is within this method's error, so it may not be stable at all. HSE06 often makes so wide a gap too narrow, by a few tenths of an eV or, in the widest, by over 2 eV, so levels may lie further from one edge or both than is given, and one just inside the true gap may be missed. The edges' error also passes into the formation energies of charged states, and of those with a shallow or localised carrier."]}, "run_times": {"this_property": ["Our DFT code, r²SCAN single point (8 atoms, 100 k-points): 5 s on 4 vCPUs (AMD EPYC).", "Our DFT code, HSE06 single point with band energies (8 atoms, 100 k-points, bands at 2 k-points): 22 s on 16 vCPUs (AMD EPYC).", "Our DFT code, r²SCAN single point with band energies (8 atoms, 6×6×6 k-mesh, bands at 4 k-points): 5 s on 4 vCPUs (AMD EPYC).", "Our DFT code, r²SCAN DFPT Γ-point phonons, permittivity and Born charges with their ground state (8 atoms, 196 k-points, 196-point k-mesh for the density and further k-points of its own for the field's response): 22 s on 16 vCPUs (AMD EPYC).", "pydefect, finite-size charge corrections, 15 runs: 2 s each on 4 vCPUs, summing to 30 s.", "Its runs, timed or not, include those on the perfect crystal, and any on an element, but not those behind its hull of competing phases."]}}